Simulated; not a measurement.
{"formula": "Pt9Zn2Ga", "space_group": "P4/mmm", "property": "plasma frequency and Fermi velocity", "method": {"name": "r²SCAN", "program": "The DFT code and BoltzTraP2 26.3.1", "known_error": "In our tests on 28 metals, its plasma frequencies missed the measured ones by 13% in the median and were mostly too high, most of all in the magnets Fe and FeSn, at 1.7 and 2.6 times the measured."}, "notes": ["BoltzTraP2 interpolated the bands from 1836 irreducible k-points. The sums over the Fermi surface are at 300 K, without spin–orbit coupling. The plasma frequency is Drude's, unscreened. All electrons are taken to have one mean free path λ, which isn't calculated. Correlations that make electrons heavier are left out."], "structure": {"cell": {"a": 3.9, "c": 11.699}, "sites": [["Pt", "1a", 0, 0, 0], ["Pt", "2e", 0, 0.5, 0.5], ["Pt", "2g", 0, 0, 0.3335], ["Pt", "4i", 0, 0.5, 0.1669], ["Zn", "2h", 0.5, 0.5, 0.3346], ["Ga", "1c", 0.5, 0.5, 0]], "relaxed_in": "r²SCAN", "starting_structure": "a calculated one from the Alexandria database"}, "values": {"plasma_frequency_eV": 5.36, "rms_fermi_velocity_1e5_m_per_s": 4.57, "resistivity_times_mean_free_path_1e-16_ohm_m2": 8.7, "lowest_plasma_frequency_eV": 4.82, "highest_plasma_frequency_eV": 5.61, "resistivity_times_mean_free_path_along_best_axis_1e-16_ohm_m2": 7.94, "resistivity_times_mean_free_path_along_worst_axis_1e-16_ohm_m2": 10.8}, "ground_state": {"method": "r²SCAN", "program": "dft", "energy_above_hull_meV_per_atom": 11, "magnetic_order": "none"}, "notes_on_the_results": {"notes": ["The plasma frequency is 5.61 eV in the ab plane and 4.82 along c, with a root mean square of 5.36. On their own k-mesh, these sums have 0.78 states per eV and atom at the Fermi level.", "The resistivity times λ is 7.94 × 10⁻¹⁶ Ω m² in the ab plane and 10.8 along c, with a harmonic mean of 8.70."]}, "run_times": {"this_property": ["r²SCAN single point with band energies (12 atoms, 256 k-points, bands at 56 k-points): 40 s on 4 vCPUs (Intel Xeon).", "r²SCAN single point with band energies, 9 runs (12 atoms, 256 k-points): from 13 s (bands at 126 k-points) to 34 s (bands at 918 k-points) on 16 vCPUs (AMD EPYC), summing to 3.5 min.", "BoltzTraP2, band interpolation and Boltzmann transport, 5 runs (12 atoms): from 4 s (12 bands, 56 irreducible k-points) to 28 s (11 bands, 1,836 irreducible k-points) on 4 vCPUs (Intel Xeon), summing to 54 s.", "Together these used 62 vCPU-minutes."]}}